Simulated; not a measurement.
{"formula": "Na3In2(PO4)3", "space_group": "C2/c", "property": "infrared spectrum", "method": {"name": "r²SCAN, from the harmonic vibrations at Γ and the Born charges", "program": "dft", "known_error": "In our tests of r²SCAN on 200 measured infrared and Raman lines of 41 crystals, half of the frequencies were within 1.6% and nine in ten within 7%, soft ones worst, but no intensity was compared with a measurement."}, "notes": ["By symmetry, the optical modes are 27Ag + 30Bg, seen in Raman spectra alone; and 29Au + 31Bu, seen in infrared spectra alone.", "Only a few kinds of bond are examined in naming a mode's motion, so it may also stretch others.", "The lines are at their harmonic, transverse frequencies. Stability away from Γ wasn't calculated. Intensities are areas, averaged over directions and for a mole of the formula as it's written. A relative one has the largest as 100, and is null where symmetry forbids the line. Brackets give the direction of the field that is absorbed. Only the main shares of the kinetic energy are given.", "The remaining notes are on the crystal's structure and ground state.", "The gap in r²SCAN is typically 20 to 30% too narrow, by our tests."], "caution": "Some of these results are doubtful; see the notes after them.", "values": {"infrared_active_lines": 60, "strongest_line_cm-1": 1012, "its_intensity_km_per_mol": 1694, "total_intensity_km_per_mol": 12114, "highest_polar_longitudinal_frequency_cm-1": 1174, "lines": [{"frequency_cm-1": 62, "symmetry": "Bu (⊥ b)", "relative_intensity": 3, "raman_active": false, "kinetic_energy": "Na 86%"}, {"frequency_cm-1": 70, "symmetry": "Ag", "relative_intensity": null, "raman_active": true, "kinetic_energy": "Na 91%"}, {"frequency_cm-1": 85, "symmetry": "Au (∥ b)", "relative_intensity": 5, "raman_active": false, "kinetic_energy": "Na 73%"}, {"frequency_cm-1": 85, "symmetry": "Ag", "relative_intensity": null, "raman_active": true, "kinetic_energy": "O 49%, In 37%"}, {"frequency_cm-1": 86, "symmetry": "Bg", "relative_intensity": null, "raman_active": true, "kinetic_energy": "In 56%, O 31%"}, {"frequency_cm-1": 95, "symmetry": "Ag", "relative_intensity": null, "raman_active": true, "kinetic_energy": "In 71%, O 17%"}, {"frequency_cm-1": 96, "symmetry": "Bu (⊥ b)", "relative_intensity": 0, "raman_active": false, "kinetic_energy": "Na 41%, O 30%, In 25%"}, {"frequency_cm-1": 97, "symmetry": "Au (∥ b)", "relative_intensity": 1, "raman_active": false, "kinetic_energy": "In 64%, O 17%"}, {"frequency_cm-1": 103, "symmetry": "Bg", "relative_intensity": null, "raman_active": true, "kinetic_energy": "O 50%, Na 22%, In 20%"}, {"frequency_cm-1": 106, "symmetry": "Bu (⊥ b)", "relative_intensity": 5, "raman_active": false, "kinetic_energy": "O 45%, In 25%, Na 24%"}, {"frequency_cm-1": 109, "symmetry": "Bg", "relative_intensity": null, "raman_active": true, "kinetic_energy": "In 41%, O 35%"}, {"frequency_cm-1": 113, "symmetry": "Bu (⊥ b)", "relative_intensity": 2, "raman_active": false, "kinetic_energy": "Na 82%"}, {"frequency_cm-1": 114, "symmetry": "Au (∥ b)", "relative_intensity": 0, "raman_active": false, "kinetic_energy": "Na 77%"}, {"frequency_cm-1": 116, "symmetry": "Au (∥ b)", "relative_intensity": 1, "raman_active": false, "kinetic_energy": "Na 40%, O 30%, In 26%"}, {"frequency_cm-1": 125, "symmetry": "Bu (⊥ b)", "relative_intensity": 3, "raman_active": false, "kinetic_energy": "Na 44%, O 41%"}, {"frequency_cm-1": 135, "symmetry": "Au (∥ b)", "relative_intensity": 2, "raman_active": false, "kinetic_energy": "O 55%, In 17%, P 15%"}, {"frequency_cm-1": 137, "symmetry": "Bg", "relative_intensity": null, "raman_active": true, "kinetic_energy": "Na 39%, O 30%, In 21%"}, {"frequency_cm-1": 138, "symmetry": "Ag", "relative_intensity": null, "raman_active": true, "kinetic_energy": "In 50%, O 32%"}, {"frequency_cm-1": 141, "symmetry": "Bg", "relative_intensity": null, "raman_active": true, "kinetic_energy": "Na 72%, O 18%"}, {"frequency_cm-1": 150, "symmetry": "Bg", "relative_intensity": null, "raman_active": true, "kinetic_energy": "O 45%, Na 32%"}, {"frequency_cm-1": 151, "symmetry": "Au (∥ b)", "relative_intensity": 0, "raman_active": false, "kinetic_energy": "O 65%"}, {"frequency_cm-1": 156, "symmetry": "Ag", "relative_intensity": null, "raman_active": true, "kinetic_energy": "O 55%, Na 21%, P 16%"}, {"frequency_cm-1": 158, "symmetry": "Bg", "relative_intensity": null, "raman_active": true, "kinetic_energy": "In 48%, O 35%"}, {"frequency_cm-1": 159, "symmetry": "Bu (⊥ b)", "relative_intensity": 2, "raman_active": false, "kinetic_energy": "Na 51%, O 38%"}, {"frequency_cm-1": 159, "symmetry": "Ag", "relative_intensity": null, "raman_active": true, "kinetic_energy": "In 46%, O 45%"}, {"frequency_cm-1": 165, "symmetry": "Au (∥ b)", "relative_intensity": 0, "raman_active": false, "kinetic_energy": "O 63%"}, {"frequency_cm-1": 170, "symmetry": "Bg", "relative_intensity": null, "raman_active": true, "kinetic_energy": "O 54%, In 19%, Na 16%"}, {"frequency_cm-1": 172, "symmetry": "Bu (⊥ b)", "relative_intensity": 5, "raman_active": false, "kinetic_energy": "Na 52%, O 26%"}, {"frequency_cm-1": 179, "symmetry": "Ag", "relative_intensity": null, "raman_active": true, "kinetic_energy": "O 60%, Na 22%"}, {"frequency_cm-1": 181, "symmetry": "Bu (⊥ b)", "relative_intensity": 2, "raman_active": false, "kinetic_energy": "O 49%, Na 41%"}, {"frequency_cm-1": 183, "symmetry": "Bu (⊥ b)", "relative_intensity": 11, "raman_active": false, "kinetic_energy": "Na 51%, O 26%, In 20%"}, {"frequency_cm-1": 190, "symmetry": "Au (∥ b)", "relative_intensity": 14, "raman_active": false, "kinetic_energy": "O 43%, Na 38%"}, {"frequency_cm-1": 191, "symmetry": "Ag", "relative_intensity": null, "raman_active": true, "kinetic_energy": "Na 46%, O 40%"}, {"frequency_cm-1": 191, "symmetry": "Bg", "relative_intensity": null, "raman_active": true, "kinetic_energy": "O 49%, Na 31%"}, {"frequency_cm-1": 194, "symmetry": "Bg", "relative_intensity": null, "raman_active": true, "kinetic_energy": "O 43%, Na 42%"}, {"frequency_cm-1": 196, "symmetry": "Bu (⊥ b)", "relative_intensity": 6, "raman_active": false, "kinetic_energy": "O 52%, In 18%, Na 16%"}, {"frequency_cm-1": 200, "symmetry": "Au (∥ b)", "relative_intensity": 4, "raman_active": false, "kinetic_energy": "O 52%, Na 33%"}, {"frequency_cm-1": 201, "symmetry": "Bu (⊥ b)", "relative_intensity": 4, "raman_active": false, "kinetic_energy": "Na 46%, O 27%, In 18%"}, {"frequency_cm-1": 204, "symmetry": "Bg", "relative_intensity": null, "raman_active": true, "kinetic_energy": "Na 57%, O 36%"}, {"frequency_cm-1": 205, "symmetry": "Au (∥ b)", "relative_intensity": 2, "raman_active": false, "kinetic_energy": "O 39%, Na 38%, In 17%"}, {"frequency_cm-1": 207, "symmetry": "Bg", "relative_intensity": null, "raman_active": true, "kinetic_energy": "O 64%, Na 21%"}, {"frequency_cm-1": 209, "symmetry": "Bu (⊥ b)", "relative_intensity": 13, "raman_active": false, "kinetic_energy": "O 50%, Na 33%"}, {"frequency_cm-1": 217, "symmetry": "Bu (⊥ b)", "relative_intensity": 6, "raman_active": false, "kinetic_energy": "O 69%, Na 24%"}, {"frequency_cm-1": 217, "symmetry": "Ag", "relative_intensity": null, "raman_active": true, "kinetic_energy": "O 73%, P 26%", "motion": "shifts PO₄ groups"}, {"frequency_cm-1": 225, "symmetry": "Bg", "relative_intensity": null, "raman_active": true, "kinetic_energy": "O 58%, Na 32%"}, {"frequency_cm-1": 232, "symmetry": "Au (∥ b)", "relative_intensity": 2, "raman_active": false, "kinetic_energy": "Na 71%"}, {"frequency_cm-1": 232, "symmetry": "Ag", "relative_intensity": null, "raman_active": true, "kinetic_energy": "O 72%, In 20%", "motion": "turns PO₄ groups"}, {"frequency_cm-1": 236, "symmetry": "Bu (⊥ b)", "relative_intensity": 6, "raman_active": false, "kinetic_energy": "Na 58%, O 28%"}, {"frequency_cm-1": 239, "symmetry": "Au (∥ b)", "relative_intensity": 0, "raman_active": false, "kinetic_energy": "O 41%, Na 36%, In 18%"}, {"frequency_cm-1": 260, "symmetry": "Bu (⊥ b)", "relative_intensity": 0, "raman_active": false, "kinetic_energy": "O 70%, P 15%"}, {"frequency_cm-1": 265, "symmetry": "Bg", "relative_intensity": null, "raman_active": true, "kinetic_energy": "O 69%"}, {"frequency_cm-1": 269, "symmetry": "Au (∥ b)", "relative_intensity": 6, "raman_active": false, "kinetic_energy": "O 63%, Na 20%"}, {"frequency_cm-1": 277, "symmetry": "Ag", "relative_intensity": null, "raman_active": true, "kinetic_energy": "O 81%", "motion": "turns PO₄ groups"}, {"frequency_cm-1": 280, "symmetry": "Au (∥ b)", "relative_intensity": 9, "raman_active": false, "kinetic_energy": "O 66%"}, {"frequency_cm-1": 282, "symmetry": "Bu (⊥ b)", "relative_intensity": 6, "raman_active": false, "kinetic_energy": "O 75%", "motion": "turns PO₄ groups"}, {"frequency_cm-1": 296, "symmetry": "Bg", "relative_intensity": null, "raman_active": true, "kinetic_energy": "O 74%"}, {"frequency_cm-1": 305, "symmetry": "Ag", "relative_intensity": null, "raman_active": true, "kinetic_energy": "O 72%, In 16%"}, {"frequency_cm-1": 343, "symmetry": "Bu (⊥ b)", "relative_intensity": 13, "raman_active": false, "kinetic_energy": "O 76%", "motion": "stretches In–O"}, {"frequency_cm-1": 352, "symmetry": "Ag", "relative_intensity": null, "raman_active": true, "kinetic_energy": "O 80%", "motion": "turns PO₄ groups"}, {"frequency_cm-1": 353, "symmetry": "Au (∥ b)", "relative_intensity": 3, "raman_active": false, "kinetic_energy": "O 76%", "motion": "stretches In–O"}, {"frequency_cm-1": 354, "symmetry": "Bg", "relative_intensity": null, "raman_active": true, "kinetic_energy": "O 66%, P 20%", "motion": "stretches In–O"}, {"frequency_cm-1": 371, "symmetry": "Bg", "relative_intensity": null, "raman_active": true, "kinetic_energy": "O 74%, P 22%", "motion": "stretches In–O"}, {"frequency_cm-1": 393, "symmetry": "Bu (⊥ b)", "relative_intensity": 5, "raman_active": false, "kinetic_energy": "O 89%", "motion": "bends PO₄ groups"}, {"frequency_cm-1": 399, "symmetry": "Bu (⊥ b)", "relative_intensity": 5, "raman_active": false, "kinetic_energy": "O 60%, P 25%, In 15%"}, {"frequency_cm-1": 403, "symmetry": "Ag", "relative_intensity": null, "raman_active": true, "kinetic_energy": "O 98%", "motion": "bends PO₄ groups"}, {"frequency_cm-1": 407, "symmetry": "Au (∥ b)", "relative_intensity": 0, "raman_active": false, "kinetic_energy": "O 97%", "motion": "bends PO₄ groups"}, {"frequency_cm-1": 418, "symmetry": "Bg", "relative_intensity": null, "raman_active": true, "kinetic_energy": "O 98%", "motion": "bends PO₄ groups"}, {"frequency_cm-1": 428, "symmetry": "Au (∥ b)", "relative_intensity": 1, "raman_active": false, "kinetic_energy": "O 96%", "motion": "bends PO₄ groups"}, {"frequency_cm-1": 431, "symmetry": "Ag", "relative_intensity": null, "raman_active": true, "kinetic_energy": "O 96%", "motion": "bends PO₄ groups"}, {"frequency_cm-1": 459, "symmetry": "Ag", "relative_intensity": null, "raman_active": true, "kinetic_energy": "O 97%", "motion": "bends PO₄ groups"}, {"frequency_cm-1": 467, "symmetry": "Bu (⊥ b)", "relative_intensity": 2, "raman_active": false, "kinetic_energy": "O 95%", "motion": "bends PO₄ groups"}, {"frequency_cm-1": 467, "symmetry": "Ag", "relative_intensity": null, "raman_active": true, "kinetic_energy": "O 97%", "motion": "bends PO₄ groups"}, {"frequency_cm-1": 477, "symmetry": "Au (∥ b)", "relative_intensity": 1, "raman_active": false, "kinetic_energy": "O 96%", "motion": "bends PO₄ groups"}, {"frequency_cm-1": 480, "symmetry": "Bg", "relative_intensity": null, "raman_active": true, "kinetic_energy": "O 97%", "motion": "bends PO₄ groups"}, {"frequency_cm-1": 496, "symmetry": "Au (∥ b)", "relative_intensity": 3, "raman_active": false, "kinetic_energy": "O 92%", "motion": "bends PO₄ groups"}, {"frequency_cm-1": 538, "symmetry": "Bu (⊥ b)", "relative_intensity": 13, "raman_active": false, "kinetic_energy": "O 76%, P 23%", "motion": "bends PO₄ groups"}, {"frequency_cm-1": 543, "symmetry": "Bg", "relative_intensity": null, "raman_active": true, "kinetic_energy": "O 79%, P 21%", "motion": "bends PO₄ groups"}, {"frequency_cm-1": 552, "symmetry": "Ag", "relative_intensity": null, "raman_active": true, "kinetic_energy": "O 67%, P 32%", "motion": "bends PO₄ groups"}, {"frequency_cm-1": 555, "symmetry": "Bu (⊥ b)", "relative_intensity": 8, "raman_active": false, "kinetic_energy": "O 75%, P 25%", "motion": "bends PO₄ groups"}, {"frequency_cm-1": 568, "symmetry": "Bg", "relative_intensity": null, "raman_active": true, "kinetic_energy": "O 71%, P 27%", "motion": "bends PO₄ groups"}, {"frequency_cm-1": 569, "symmetry": "Au (∥ b)", "relative_intensity": 3, "raman_active": false, "kinetic_energy": "O 69%, P 29%", "motion": "bends PO₄ groups"}, {"frequency_cm-1": 573, "symmetry": "Au (∥ b)", "relative_intensity": 11, "raman_active": false, "kinetic_energy": "O 74%, P 25%", "motion": "bends PO₄ groups"}, {"frequency_cm-1": 581, "symmetry": "Bu (⊥ b)", "relative_intensity": 7, "raman_active": false, "kinetic_energy": "O 75%, P 23%", "motion": "bends PO₄ groups"}, {"frequency_cm-1": 586, "symmetry": "Bg", "relative_intensity": null, "raman_active": true, "kinetic_energy": "O 77%, P 22%", "motion": "bends PO₄ groups"}, {"frequency_cm-1": 587, "symmetry": "Ag", "relative_intensity": null, "raman_active": true, "kinetic_energy": "O 79%, P 20%", "motion": "bends PO₄ groups"}, {"frequency_cm-1": 591, "symmetry": "Bg", "relative_intensity": null, "raman_active": true, "kinetic_energy": "O 78%, P 20%", "motion": "bends PO₄ groups"}, {"frequency_cm-1": 595, "symmetry": "Ag", "relative_intensity": null, "raman_active": true, "kinetic_energy": "O 78%, P 21%", "motion": "bends PO₄ groups"}, {"frequency_cm-1": 597, "symmetry": "Bu (⊥ b)", "relative_intensity": 12, "raman_active": false, "kinetic_energy": "O 74%, P 25%", "motion": "bends PO₄ groups"}, {"frequency_cm-1": 600, "symmetry": "Au (∥ b)", "relative_intensity": 6, "raman_active": false, "kinetic_energy": "O 81%, P 18%", "motion": "bends PO₄ groups"}, {"frequency_cm-1": 613, "symmetry": "Bu (⊥ b)", "relative_intensity": 3, "raman_active": false, "kinetic_energy": "O 82%, P 17%", "motion": "bends PO₄ groups"}, {"frequency_cm-1": 616, "symmetry": "Bg", "relative_intensity": null, "raman_active": true, "kinetic_energy": "O 76%, P 21%", "motion": "bends PO₄ groups"}, {"frequency_cm-1": 619, "symmetry": "Au (∥ b)", "relative_intensity": 1, "raman_active": false, "kinetic_energy": "O 77%, P 23%", "motion": "bends PO₄ groups"}, {"frequency_cm-1": 636, "symmetry": "Ag", "relative_intensity": null, "raman_active": true, "kinetic_energy": "O 77%, P 19%", "motion": "bends PO₄ groups"}, {"frequency_cm-1": 929, "symmetry": "Au (∥ b)", "relative_intensity": 23, "raman_active": false, "kinetic_energy": "O 80%, P 20%", "motion": "stretches P–O"}, {"frequency_cm-1": 933, "symmetry": "Bu (⊥ b)", "relative_intensity": 58, "raman_active": false, "kinetic_energy": "O 81%, P 18%", "motion": "stretches P–O"}, {"frequency_cm-1": 940, "symmetry": "Bg", "relative_intensity": null, "raman_active": true, "kinetic_energy": "O 71%, P 29%", "motion": "stretches P–O antisymmetrically"}, {"frequency_cm-1": 947, "symmetry": "Bu (⊥ b)", "relative_intensity": 17, "raman_active": false, "kinetic_energy": "O 64%, P 36%", "motion": "stretches P–O antisymmetrically"}, {"frequency_cm-1": 947, "symmetry": "Ag", "relative_intensity": null, "raman_active": true, "kinetic_energy": "O 95%", "motion": "stretches P–O"}, {"frequency_cm-1": 948, "symmetry": "Bg", "relative_intensity": null, "raman_active": true, "kinetic_energy": "O 88%", "motion": "stretches P–O"}, {"frequency_cm-1": 955, "symmetry": "Au (∥ b)", "relative_intensity": 83, "raman_active": false, "kinetic_energy": "O 74%, P 26%", "motion": "stretches P–O"}, {"frequency_cm-1": 972, "symmetry": "Ag", "relative_intensity": null, "raman_active": true, "kinetic_energy": "O 64%, P 36%", "motion": "stretches P–O antisymmetrically"}, {"frequency_cm-1": 981, "symmetry": "Au (∥ b)", "relative_intensity": 14, "raman_active": false, "kinetic_energy": "O 92%", "motion": "stretches P–O"}, {"frequency_cm-1": 981, "symmetry": "Ag", "relative_intensity": null, "raman_active": true, "kinetic_energy": "O 89%", "motion": "stretches P–O"}, {"frequency_cm-1": 986, "symmetry": "Bu (⊥ b)", "relative_intensity": 98, "raman_active": false, "kinetic_energy": "O 67%, P 33%", "motion": "stretches P–O antisymmetrically"}, {"frequency_cm-1": 993, "symmetry": "Ag", "relative_intensity": null, "raman_active": true, "kinetic_energy": "O 67%, P 33%", "motion": "stretches P–O antisymmetrically"}, {"frequency_cm-1": 997, "symmetry": "Au (∥ b)", "relative_intensity": 45, "raman_active": false, "kinetic_energy": "O 69%, P 31%", "motion": "stretches P–O antisymmetrically"}, {"frequency_cm-1": 1000, "symmetry": "Bg", "relative_intensity": null, "raman_active": true, "kinetic_energy": "O 57%, P 43%", "motion": "stretches P–O antisymmetrically"}, {"frequency_cm-1": 1012, "symmetry": "Bu (⊥ b)", "relative_intensity": 100, "raman_active": false, "kinetic_energy": "O 61%, P 39%", "motion": "stretches P–O antisymmetrically"}, {"frequency_cm-1": 1038, "symmetry": "Bg", "relative_intensity": null, "raman_active": true, "kinetic_energy": "O 60%, P 40%", "motion": "stretches P–O antisymmetrically"}, {"frequency_cm-1": 1045, "symmetry": "Ag", "relative_intensity": null, "raman_active": true, "kinetic_energy": "O 61%, P 39%", "motion": "stretches P–O antisymmetrically"}, {"frequency_cm-1": 1060, "symmetry": "Bu (⊥ b)", "relative_intensity": 15, "raman_active": false, "kinetic_energy": "O 61%, P 39%", "motion": "stretches P–O antisymmetrically"}, {"frequency_cm-1": 1080, "symmetry": "Au (∥ b)", "relative_intensity": 3, "raman_active": false, "kinetic_energy": "O 61%, P 39%", "motion": "stretches P–O antisymmetrically"}, {"frequency_cm-1": 1094, "symmetry": "Bg", "relative_intensity": null, "raman_active": true, "kinetic_energy": "O 60%, P 40%", "motion": "stretches P–O antisymmetrically"}, {"frequency_cm-1": 1124, "symmetry": "Bg", "relative_intensity": null, "raman_active": true, "kinetic_energy": "O 59%, P 41%", "motion": "stretches P–O antisymmetrically"}, {"frequency_cm-1": 1131, "symmetry": "Bu (⊥ b)", "relative_intensity": 40, "raman_active": false, "kinetic_energy": "O 57%, P 43%", "motion": "stretches P–O antisymmetrically"}, {"frequency_cm-1": 1137, "symmetry": "Au (∥ b)", "relative_intensity": 2, "raman_active": false, "kinetic_energy": "O 58%, P 42%", "motion": "stretches P–O antisymmetrically"}, {"frequency_cm-1": 1166, "symmetry": "Ag", "relative_intensity": null, "raman_active": true, "kinetic_energy": "O 57%, P 43%", "motion": "stretches P–O antisymmetrically"}]}, "structure": {"cell": {"a": 12.454, "b": 12.787, "c": 6.605, "beta": 114.15}, "sites": [["Na", "4a", 0, 0, 0], ["Na", "4e", 0, 0.2241, 0.25], ["Na", "4e", 0, 0.5171, 0.25], ["In", "8f", 0.2276, 0.3439, 0.1561], ["P", "4e", 0, 0.7738, 0.25], ["P", "8f", 0.2388, 0.3982, 0.634], ["O", "8f", 0.051, 0.2971, 0.9561], ["O", "8f", 0.0889, 0.1518, 0.7162], ["O", "8f", 0.1365, 0.0764, 0.3316], ["O", "8f", 0.1648, 0.4983, 0.6224], ["O", "8f", 0.1708, 0.3368, 0.4171], ["O", "8f", 0.2377, 0.3291, 0.8288]], "relaxed_in": "r²SCAN", "starting_structure": "a calculated one from the Materials Project"}, "ground_state": {"method": "r²SCAN", "program": "dft", "energy_above_hull_meV_per_atom": 0, "magnetic_order": "none"}, "notes_on_the_results": {"notes": ["The second strongest line, at 986 cm⁻¹, is 98% as strong as the strongest, so a small error could make them change places.", "The Born charges, as means over directions and each element's atoms, are 1.15 for Na, 3.40 for In, 3.44 for P and −1.71 for O. A line's dipole needn't follow from the mean Born charges, since their principal values run from 2.65 to 4.09 for P and from −3.08 to −1.09 for O.", "The remaining notes are on the crystal's structure and ground state.", "Learned potentials relaxed some other structures of this formula and put them higher, and DFT didn't calculate them, so one may still be lower."]}, "run_times": {"this_property": ["r²SCAN DFPT Γ-point phonons, permittivity and Born charges with their ground state (40 atoms, 24 k-points, further k-points of its own for the field's response): 2.7 min on 16 vCPUs (Intel Xeon)."]}}